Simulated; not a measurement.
{"formula": "Na2MgAlF7", "space_group": "Imma", "property": "band gap", "method": {"name": "HSE06, without phonons or spin–orbit coupling, but for the values that name the coupling", "program": "dft"}, "notes": ["HSE06's band edges were sought on its k-mesh, at points where the ground state's bands lie at or near their edges, and where its own levels pointed to a narrower gap. So a place that symmetry doesn't fix is usually taken from those bands, and is only rough.", "Coordinates of k are in the reciprocal axes of the conventional cell."], "values": {"band_gap_eV": 9.19, "gap_type": "indirect", "valence_top_at": "near k = (0.51, 0, 0)", "conduction_bottom_at": "Γ", "least_direct_gap_eV": 9.28, "least_direct_gap_at": "Γ", "band_gap_with_spin_orbit_eV": 9.18}, "structure": {"cell": {"a": 7.027, "b": 9.977, "c": 7.299}, "sites": [["Na", "4a", 0, 0, 0], ["Na", "4c", 0.25, 0.25, 0.25], ["Mg", "4d", 0.25, 0.25, 0.75], ["Al", "4b", 0, 0, 0.5], ["F", "4e", 0, 0.25, 0.8638], ["F", "8h", 0, 0.0867, 0.2784], ["F", "16j", 0.186, 0.1125, 0.569]], "relaxed_in": "r²SCAN", "starting_structure": "a measured one from the Crystallography Open Database"}, "ground_state": {"method": "r²SCAN", "program": "dft", "energy_above_hull_meV_per_atom": 0, "band_gap_eV": 7.83, "magnetic_order": "none"}, "notes_on_the_results": {"notes": ["The gap with spin–orbit coupling is HSE06's, less the 0.01 eV that the coupling takes from the gap in r²SCAN on this structure."], "on_the_method": {"known_error": "In our tests on 19 halides to which it gave over 6 eV, HSE06 was 2 eV narrower than the measured gap on average."}}, "run_times": {"this_property": ["HSE06 single point with band energies (22 atoms, 3×3×3 k-mesh, bands at 6 k-points): 23 s on 16 vCPUs (AMD EPYC).", "r²SCAN+SOC single point with band energies (22 atoms, 48 k-points, with a search for the band edges over many further k-points): 32 s on 16 vCPUs (Intel Xeon).", "Together these used 15 vCPU-minutes.", "Of these, the runs added for a study of the band edges with spin–orbit coupling (methods run: r²SCAN+SOC) used 8.5 vCPU-minutes.", "A calculation may also rest on runs that weren't added for it."]}}